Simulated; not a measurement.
{"formula": "FeV2O6", "space_group": "C2/c", "property": "altermagnetism and spin splitting", "method": {"name": "r²SCAN+U (U = 2.5 eV on Fe and 1 eV on V)", "program": "dft", "known_error": "Its classing of a given order agreed with a second analysis for all 137 antiferromagnets in our tests, so it is as sure as the calculated order and structure."}, "notes": ["The remaining notes are on the crystal's structure and ground state.", "In our tests on oxides, the gap in r²SCAN with a U missed measured ones by 0.5 eV on average, and was about as often too wide as too narrow.", "r²SCAN+U can choose the wrong magnetic order, or give one to a crystal that really has none."], "structure": {"cell": {"a": 9.964, "b": 9.056, "c": 5.803, "beta": 110.42}, "sites": [["Fe", "4e", 0, 0.086, 0.25], ["V", "8f", 0.2021, 0.4101, 0.2413], ["O", "8f", 0.1177, 0.0797, 0.647], ["O", "8f", 0.1388, 0.4917, 0.946], ["O", "8f", 0.1458, 0.238, 0.2225]], "relaxed_in": "r²SCAN+U (U = 2.5 eV on Fe and 1 eV on V)", "starting_structure": "a calculated one from the Materials Project"}, "values": {"is_altermagnet": false, "largest_spin_moment_within_a_sphere_μB": 3.44}, "ground_state": {"method": "r²SCAN+U", "program": "dft", "energy_above_hull_meV_per_atom": 15, "magnetic_order": "antiferromagnetic"}, "notes_on_the_results": {"notes": ["In the calculated order, spins are parallel out to 3.29 Å, and opposed in all of the Fe–Fe pairs at 5.66 Å and in none at 5.80 Å. The real crystal's pattern can be another.", "It isn't an altermagnet, since a translation takes one spin's atoms to the other's, which makes the two spins' bands the same at every k-point. None of the orders that were searched is one."]}}